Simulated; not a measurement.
{"formula": "CdInAsS", "space_group": "R3m", "property": "electronic permittivity and Born charges", "method": {"name": "HSE06 perturbation theory, with the ions held, on the structure from r²SCAN+rVV10", "program": "dft", "known_error": "In our tests of HSE06 on 19 crystals without moments, the electronic permittivity was typically 2% from the measured one, and at worst 35% too low."}, "notes": ["The indices and the reflectance, at normal incidence, hold well below the gap and above the vibrations, and the polarisability is by Clausius and Mossotti's relation. A single permittivity is a mean over directions, and the single index and the reflectance follow from the mean electronic permittivity. The principal indices are listed lowest first, and the birefringence is their spread.", "Tensors have x along a and y in the plane of a and b, and a Born tensor is that of the atom at its site's listed position, with a row for each direction of the field.", "The structure's stability wasn't tested in HSE06."], "caution": "Some of these results are doubtful; see the notes after them.", "values": {"electronic_permittivity": 7.85, "refractive_index": 2.8, "principal_refractive_indices": [2.684, 2.859, 2.859], "birefringence": 0.175, "reflectance_below_the_gap": 0.225, "electronic_polarisability_Å3_per_formula_unit": 17.7, "electronic_permittivity_tensor": [[8.17, 0, 0], [0, 8.17, 0], [0, 0, 7.21]], "born_charges_e": [{"site": "Cd", "mean": 2.21, "tensor": [[2.11, 0, 0], [0, 2.11, 0], [0, 0, 2.4]]}, {"site": "In", "mean": 2.6, "tensor": [[2.66, 0, 0], [0, 2.66, 0], [0, 0, 2.47]]}, {"site": "As", "mean": -2.19, "tensor": [[-2.43, 0, 0], [0, -2.43, 0], [0, 0, -1.72]]}, {"site": "S", "mean": -2.61, "tensor": [[-2.34, 0, 0], [0, -2.34, 0], [0, 0, -3.15]]}]}, "structure": {"cell": {"a": 4.232, "c": 20.628}, "sites": [["Cd", "3a", 0, 0, 0], ["In", "3a", 0, 0, 0.4981], ["As", "3a", 0, 0, 0.8733], ["S", "3a", 0, 0, 0.3753]], "relaxed_in": "r²SCAN+rVV10", "starting_structure": "a calculated one, made by putting other elements into a structure from the Materials Project or the Crystallography Open Database and relaxing it with the learned potential PET-OMat"}, "ground_state": {"method": "r²SCAN+rVV10", "program": "dft", "energy_above_hull_meV_per_atom": 20, "magnetic_order": "none"}, "notes_on_the_results": {"notes": ["Where the gap without exact exchange is narrow or closed, as it is here, HSE06's electronic permittivity can be far off.", "The remaining notes are on the crystal's structure and ground state.", "At its size, the gap in r²SCAN+rVV10 is typically 20 to 40% too narrow, by our tests, and can be under half the real one."]}, "run_times": {"this_property": ["HSE06 single point (4 atoms, 108 k-points): 11 s on 16 vCPUs (AMD EPYC).", "HSE06 DFPT permittivity and Born charges with their ground state (4 atoms, 108 k-points): 2.8 min on 16 vCPUs (AMD EPYC).", "HSE06 DFPT permittivity and Born charges with their ground state (4 atoms, 256 k-points, 864-point non-uniform k-mesh for the field's response in a reduced basis, 3×3×3 k-mesh for the exact exchange in that response): 21 min on 32 vCPUs (AMD EPYC).", "Together these used 12 vCPU-hours."]}}